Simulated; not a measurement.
{"formula": "K2SiF6", "space_group": "Fm-3m", "property": "large polarons", "method": {"name": "r²SCAN, by Fröhlich's model and Feynman's solution of it, from the band masses, the Born charges and the vibrations at Γ", "program": "dft", "known_error": "In our tests on six simple semiconductors and halides, the electrons' coupling lay within 20% of the value that follows from measurements in five (listed by Devreese, arXiv:cond-mat/0004497) and was half of it in CuCl (whose measured phonon we took from memory), and holes, edges of d or f bands and compounds of Pb, Bi or Po weren't tested."}, "notes": ["Masses are in electron masses, at the polar phonons' energy from each band edge, and α is the Fröhlich coupling. The model leaves out short-range forces, which can trap a carrier whatever its α.", "The remaining notes are on the crystal's structure and ground state.", "The gap of a halide in r²SCAN is typically 25 to 35% too narrow, by our tests."], "caution": "Some of these results are doubtful; see the notes after them.", "values": {"electron_frohlich_coupling": 5.0, "electron_polaron_binding_meV": 209, "electron_polaron_mass_m_e": 2.2, "hole_frohlich_coupling": 19.0, "hole_polaron_binding_meV": null, "hole_polaron_mass_m_e": null, "mean_longitudinal_polar_phonon_meV": 39}, "structure": {"cell": {"a": 8.041}, "sites": [["K", "8c", 0.25, 0.25, 0.25], ["Si", "4a", 0, 0, 0], ["F", "24e", 0.2109, 0, 0]], "relaxed_in": "r²SCAN", "starting_structure": "a measured one from the Crystallography Open Database"}, "ground_state": {"method": "r²SCAN", "program": "dft", "energy_above_hull_meV_per_atom": 0, "magnetic_order": "none"}, "notes_on_the_results": {"notes": ["ε∞ is 1.86 and ε₀ is 4.98, and 1/ε∞ − 1/ε₀, as a mean over directions, is 0.336. The longitudinal polar modes that screen most lie between 23 and 100 meV. One mean stands for them only roughly.", "Electrons, at Γ: the conductivity mass is 0.57, and α uses ⟨√m⟩² = 0.57. Summed over the polar modes, α is 5.00, and with a mean phonon of 39 meV the length √(ħ/2mω) is 13.2 Å. The polaron is bound by 209 meV, and its mass is 2.2.", "Holes, at Γ: the conductivity mass is 7.7, and α uses ⟨√m⟩² = 8.1, over 3 bands. Summed over the polar modes, α is 18.96, and with a mean phonon of 39 meV the length √(ħ/2mω) is 3.5 Å. The polaron is bound by 1590 meV, and its mass is 22000. The bands' mixing, which is left out, would make the polaron heavier. By direction and band, the masses run from about 4.1 to 54 or more, so one mass stands for them only roughly. The polaron's binding and mass count as no value, since so strongly coupled a carrier may well trap itself and hop, which a large polaron's model doesn't describe."]}, "run_times": {"this_property": ["r²SCAN DFPT Γ-point phonons, permittivity and Born charges with their ground state (9 atoms, 4×4×4 k-mesh, further k-points of its own for the field's response): 29 s on 4 vCPUs (Intel Xeon).", "r²SCAN single point with band energies (9 atoms, 4×4×4 k-mesh, bands at 49 k-points): 7 s on 4 vCPUs (Intel Xeon).", "Together these used 2.4 vCPU-minutes."]}}